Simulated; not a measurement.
{"formula": "C10H8Br2N2Pd", "space_group": "C2/c", "property": "orbital make-up of the electronic states", "method": {"name": "r²SCAN+rVV10, with Löwdin's projections of the states", "program": "our DFT code", "known_error": "In our tests on 61 crystals, our DFT code and VASP agreed within 0.05 eV on a centre and 1 point on a share nine times in ten, but another choice of orbitals often changes a share by 10 to 60% of itself, and typically moves a centre by 0.1 eV, or by 0.3 for an early metal's d and 0.7 for a metal's p."}, "notes": ["Our DFT code projects the states on free atoms' orbitals, made orthogonal by Löwdin's method, and our own script averages over energy, so counts and shares are approximate.", "A shell's centre is the mean energy of the middle 80% of its filled states, over all its element's atoms, and its marks are the means around their 10% and 90% points. Its count includes its share of the bonds, so a formally empty shell has one too.", "What a shell has below the lowest energy that is counted, as in the 2s bands of N, O and F, is left out, so its count can be short.", "Energies are from the valence-band top, and states are counted down to −12 eV. A shell may have gaps between its marks, so its centre is a mean and needn't be a level. Weight in a distant band can pull a mark far out, and the centre too.", "The shares of the highest filled and the lowest empty state are means over any states that are degenerate with them. Those within 0.3 eV can differ, since a flatter band nearby can outweigh that state.", "The rest of the states lies in shells that aren't named, such as most elements' outer s, or in no orbital, as between the atoms. Most metals' empty p shells aren't projected on, so their neighbours' counts and shares take in part of that weight.", "These states are calculated without spin–orbit coupling, which would split Br 4p.", "The remaining notes are on the crystal's structure and ground state.", "In a crystal of molecules, the gap in r²SCAN+rVV10 was typically 35 to 45% narrower than by G₀W₀ in our tests."], "values": {"filled_shells": {"N 2p": {"electrons_per_atom": 3.4, "centre_eV": -5.42, "lower_mark_eV": -9.5, "upper_mark_eV": -2.1}, "H 1s": {"electrons_per_atom": 0.7, "centre_eV": -6.15, "lower_mark_eV": -9.6, "upper_mark_eV": -3.8}, "Pd 4d": {"electrons_per_atom": 8.8, "centre_eV": -1.71, "lower_mark_eV": -4.5, "upper_mark_eV": -0.3}, "C 2p": {"electrons_per_atom": 2.7, "centre_eV": -5.31, "lower_mark_eV": -9.3, "upper_mark_eV": -1.9}, "Br 4p": {"electrons_per_atom": 5.5, "centre_eV": -1.28, "lower_mark_eV": -2.9, "upper_mark_eV": -0.2}}, "shares_within_0.3_eV_of_the_valence_band_top_percent": {"Br 4p": 53, "Pd 4d": 35, "C 2p": 8, "N 2p": 1, "the rest": 2}, "shares_within_0.3_eV_of_the_conduction_band_bottom_percent": {"C 2p": 39, "Pd 4d": 21, "N 2p": 20, "Br 4p": 13, "H 1s": 1, "the rest": 7}, "shares_of_the_highest_filled_state_percent": {"Br 4p": 60, "Pd 4d": 29, "C 2p": 8, "N 2p": 1, "the rest": 2}, "shares_of_the_lowest_empty_state_percent": {"C 2p": 56, "N 2p": 19, "Pd 4d": 13, "Br 4p": 6, "H 1s": 1, "the rest": 6}}, "structure": {"cell": {"a": 16.785, "b": 9.354, "c": 7.197, "beta": 110.89}, "sites": [["N", "8f", 0.0776, 0.0346, 0.3841], ["H", "8f", 0.0566, 0.3245, 0.8665], ["H", "8f", 0.1817, 0.151, 0.5544], ["H", "8f", 0.2001, 0.3065, 0.1214], ["H", "8f", 0.2321, 0.4359, 0.7881], ["Pd", "4e", 0, 0.2013, 0.25], ["C", "8f", 0.0425, 0.0962, 0.8258], ["C", "8f", 0.0857, 0.2206, 0.9101], ["C", "8f", 0.1568, 0.0437, 0.5182], ["C", "8f", 0.1668, 0.2102, 0.0526], ["C", "8f", 0.2037, 0.0765, 0.1048], ["Br", "8f", 0.0998, 0.3859, 0.4288]], "relaxed_in": "r²SCAN+rVV10", "starting_structure": "a measured one from the Crystallography Open Database"}, "ground_state": {"method": "r²SCAN+rVV10", "program": "our DFT code", "energy_above_hull_meV_per_atom": 240, "magnetic_order": "none"}, "run_times": {"this_property": ["Our DFT code, r²SCAN+rVV10 single point with density of states (46 atoms, 4×4×4 k-mesh, 441-point k-mesh for the density of states): 67 s on 16 vCPUs (AMD EPYC)."]}}